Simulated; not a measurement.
{"formula": "Mn2SiO4", "space_group": "Pnma", "property": "vacancy", "of": {"defect": "Mn vacancy", "site": ["Mn", "4a", 0, 0, 0], "charge": 0}, "method": {"name": "r²SCAN+U (U = 1.7 eV on Mn) supercell, relaxed in a fixed cell", "program": "dft", "known_error": ""}, "notes": ["It is in an antiferromagnetic supercell of 112 atoms that repeats every 11.6 Å.", "With a U, the energy of elemental Mn has a shift that is fitted to measured formation enthalpies.", "In the compound the chemical potential of Mn is at most its element's, and wherever it is lower, the vacancy costs less by as much.", "Only the neutral defect was calculated, though in a crystal with a gap a charged one may cost less.", "An element's sites are numbered in the order in which the structure lists them.", "The remaining notes are on the crystal's structure and ground state.", "In our tests on oxides of divalent Mn or Ni, the gap in r²SCAN with a U was mostly too narrow, by up to 1.8 eV.", "r²SCAN+U can choose the wrong magnetic order, or give one to a crystal that really has none."], "structure": {"cell": {"a": 10.586, "b": 6.273, "c": 4.903}, "sites": [["Mn", "4a", 0, 0, 0], ["Mn", "4c", 0.219, 0.25, 0.486], ["Si", "4c", 0.4034, 0.25, 0.9269], ["O", "4c", 0.0467, 0.25, 0.7105], ["O", "4c", 0.4063, 0.25, 0.2575], ["O", "8d", 0.164, 0.5415, 0.2867]], "relaxed_in": "r²SCAN+U (U = 1.7 eV on Mn)", "starting_structure": "a measured one from the Crystallography Open Database"}, "values": {"formation_energy_with_its_atom_put_in_its_element_eV": 3.93, "element_as": "Mn's fitted energy", "change_of_net_moment_muB": 7.0}, "ground_state": {"method": "r²SCAN+U", "program": "dft", "energy_above_hull_meV_per_atom": 0, "magnetic_order": "antiferromagnetic"}, "notes_on_the_results": {"notes": ["Of the sites that DFT relaxed, the cheapest is Mn1.", "Relaxing moves the nearest atoms: 6 O by 0.03 to 0.29 Å outwards. The distances that shorten by 0.4 Å or more, to under 3.6 Å, are 1 O–O from 3.35 to 2.87 Å and 1 O–O from 3.59 to 3.16 Å.", "The crystal's gap in r²SCAN+U is 2.80 eV, and the vacancy leaves 2.0 empty states in it, about 0.7 eV above the valence band.", "If Mn's charge in the crystal is +2, as was assumed, its vacancy leaves two holes. A U can hold them on single atoms, so relaxations were started with them on chosen atoms, and with none chosen. In the lowest, they go mainly to 1 Mn at 3.1 Å and 1 Mn at 3.4 Å from the empty site. The moment within those atoms' spheres is 3.4 to 3.5 μB, against 4.2 to 4.3 in the crystal. Of the four starts, one ended in that state. The start on 2 Mn at 3.1 Å ended with them on 2 Mn at 3.1 Å, 0.02 eV higher. The start on 2 Mn at 4.9 Å ended with them on 2 Mn at 3.1 Å, at about the same energy. The start with none chosen ended with them on 2 Mn at 3.1 Å, at about the same energy. No start put a lone hole on a single anion. Other placements may be lower.", "A learned potential (PET-OMat) gave DFT its first guess, and found no other low minimum by pushing the atoms around this vacancy. Four further starting structures for DFT, on one of the sites, had a new bond between two of the vacancy's anions, or one anion moved into the empty site. Those gave no clearly lower form. Also relaxed: Mn1 from a starting structure with an anion in the empty site, 0.16 eV higher (its largest move is O's 0.27 Å). A further site was relaxed only with that potential, which puts Mn2 higher, though it can misrank them."]}, "run_times": {"this_property": ["The learned potential PET-OMat, relaxations of a supercell with a vacancy (111 atoms, 2 defect positions): 2.1 min on 16 vCPUs (AMD EPYC).", "r²SCAN+U relaxation in a fixed cell, 17 runs (4 k-points, spin-polarised): from 57 s (112 atoms, 5 steps) to 6.9 min (111 atoms, 20 steps) on 16 vCPUs (AMD EPYC), summing to 64 min.", "r²SCAN+U single point, 2 runs (28 atoms, spin-polarised): 14 s (16 k-points) and 46 s (64 k-points) on 4 vCPUs.", "r²SCAN+U single point (111 atoms, 16 k-points, spin-polarised): 2.5 min on 16 vCPUs (AMD EPYC).", "Together these used 18 vCPU-hours.", "Its runs, timed or not, include those on the perfect crystal, but not any shared ones behind its element's energy."]}}